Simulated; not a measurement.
{"formula": "AlAs", "crystal": "AlAs", "space_group": "F-43m", "property": "how much a point defect lowers the lattice thermal conductivity", "of": {"defect": "W on Al's site", "site": "4a (0, 0, 0)", "charge": 1, "unpaired_electrons": 2, "guest's_distance_from_that_site_in_r²SCAN_Å": 0.01, "masses_amu": {"W": 183.8, "Al": 27.0}, "1e20_per_cm3_as_percent_of_the_atoms": 0.23}, "series": ["Defects on Al's site in AlAs, at a charge of +1, as scatterers of heat", "W on Al's site in AlAs, at each charge, as a scatterer of heat", "W on Al's site in different crystals, at a charge of +1, as a scatterer of heat"], "method": {"programs": "VASP 6.6.1 for the forces, phono3py 4.13 for three-phonon scattering and the Boltzmann equation, FourPhonon 1.3 for four-phonon scattering, and our own scripts for the sum over the three lowest branches, isotope scattering (by Tamura's formula), relaxations, force constants and T-matrix", "steps": ["The defect's spin and starting structure were taken from a separate search of ours in VASP, among several structures. By that search's energies in r²SCAN, set against HSE06's band edges, this is its stable charge for Fermi levels from 0 to 1.48 eV above the valence-band top, in a gap of 2.09 eV.", "It was relaxed in r²SCAN in supercells of 64 and 216 sites, and from r²SCAN's structure in HSE06 and in PBEsol in 64, each at that method's own lattice constants, in a uniform background charge, with its spin held. Since one k-point can distort a defect in the small supercell, r²SCAN relaxed it there with 4 symmetric ones, and the force that one alone then leaves was taken out of the other two methods' relaxations. Its distances and stretching constants are given for the large supercell in r²SCAN, and for the small one in the other two. ", "In each of those, force constants were calculated for the guest and its first neighbours, and for any far-moved or spin-bearing atoms and their neighbours, by moves of ±0.02 Å, with symmetry used for equivalent atoms. In r²SCAN's small supercell that was done for the nearest 17 atoms, out to about the second neighbours, and every method takes the outer ones' part from there. HSE06 and PBEsol take the change from the small supercell to the large one from r²SCAN. Further out, to about 11 Å, the change in the force constants comes from the defect's strain and the pure crystal's third-order constants.", "Each phonon's rate of scattering is the T-matrix's, which holds to all orders for one defect in an endless crystal (after Mingo and others, 2010). It's averaged over the defect's orientations, multiplied by the concentration, and added to the phonon's other rates. A rate that is given for a frequency is a weighted mean over the phonons within about 12% of it, each scaled to it as the fourth power (or within about 20% and as the square, for the pure crystal's). So near a sharp resonance it can be far from the rate at that very frequency. Mass and bonds interfere, so their separate parts don't add up to the whole. A resonance here is a frequency at which one scattering channel's phase shift rises through an odd multiple of π/2, where that channel scatters as strongly as it can. It may be sharp or very broad, and is counted only if the shift goes on by at least 0.1π before it falls back. The shifts are found with the crystal's spectrum smoothed over about 0.2% of its highest frequency, so a resonance that needs a sharper feature of that spectrum, such as a flat band's edge, isn't counted. In 200 tests on coarser grids of frequencies and wavevectors, 96% gave the same result within 3%. In the others the lowest resonance moved by up to 60%, or was found on only one grid.", "The pure crystal was relaxed in each method, at 0 K and with no thermal expansion. HSE06's was relaxed in r²SCAN with the hybrid's change in the forces and stress added, as found in a supercell of 64 atoms.", "Its harmonic force constants come from moving each atom by ±0.02 Å, in r²SCAN in a supercell of 216 atoms. HSE06's and PBEsol's are those, plus the method's own difference from r²SCAN in 64 atoms. Each supercell has one k-point, away from Γ, and a cutoff of 420 eV. The dipoles' long-range part has VASP's Born charges in PBEsol, and the electronic permittivity in r²SCAN from our DFT code. It's multiplied by 0.99 in HSE06 and 0.89 in PBEsol, as fitted to their distant force constants.", "Its third- and fourth-order constants were fitted to the forces in small, randomly shaken supercells, in r²SCAN and in PBEsol. HSE06 has no fit of its own. It takes r²SCAN's, with the third order multiplied by 1.01, the ratio of the two methods' cubic forces in one shaken supercell.", "The conductivity is the lattice's alone, with three-phonon, four-phonon and natural isotope scattering, and is a mean over directions unless one is named. Relaxation times were summed over a mesh of 29,791 wavevectors, except in the three lowest branches, which our own script summed over 6,000 distinct ones that crowd towards Γ. There the three- and four-phonon rates are interpolated, with the three-phonon ones near Γ calculated on meshes two and four times as fine. For longer waves than were calculated, both are taken to fall as the square of the frequency. What the full solution of the Boltzmann equation adds to the relaxation times' result was taken from a mesh of 9,261 wavevectors, and the tunnelling between branches was added."], "known_error": "This method missed our pass mark against measurements at 300 K. For 11 impurities that give few free carriers, r²SCAN's added thermal resistivity is typically off by a factor of 1.6, either way, where the mark was 1.5. The worst three are off by 2.5 to 3, and the conductivity itself typically by 22%. Of 21 pairs of their samples that differ clearly, 15 are in the right order. A twelfth impurity gave no result. It's much worse for dopants that give free carriers. For five in Si, 3C-SiC and GaN, the measured added resistivity is typically four times r²SCAN's, and can be far more, probably because the carriers' own scattering is left out. So these values aren't those of a crystal with that many free carriers. The change in the force constants is cut off beyond the nearest atoms, in every method alike. Against r²SCAN's own forces for a frozen sound wave, on ten dopants, that put the bonds' part of the scattering off by about 10% in the middle of the acoustic band, and by a typical factor of 1.5 (2.7 at worst) at the lowest frequencies tested, either way. Against published calculations of 12 defects, r²SCAN's added resistivity is within 40% for nine. For three shallow dopants it's about two to four times smaller than theirs, which we haven't explained."}, "results": {"r²SCAN": {"mean_conductivity_at_300_K_without_free_carriers_W_per_m_K": {"pure": 99.9, "1e17 per cm³": 99.3, "1e18 per cm³": 94.0, "1e19 per cm³": 69.3, "1e20 per cm³": 30.1, "1e21 per cm³": 9.28}, "defects_per_cm3_that_lower_it_by": {"a tenth": 1.9e+18, "half": 3e+19}, "with_1e20_defects_per_cm3": {"fall_at_300_K_percent": 70, "added_thermal_resistivity_at_300_K_m_K_per_kW": 23, "conductivity_at_300_K_with_part_of_the_scattering_W_per_m_K": {"the change of mass alone": 32.4, "the change of the bonds alone": 68.8}, "other_conductivities_W_per_m_K": {"at 200 K": {"pure": 173, "with_defects": 39.6}, "at 400 K": {"pure": 68.4, "with_defects": 24.8}, "at 600 K": {"pure": 39.9, "with_defects": 18.4}, "with boundaries that limit free paths to 20 nm, at 300 K": {"pure": 9.52, "with_defects": 6.92}, "with boundaries that limit free paths to 100 nm, at 300 K": {"pure": 27.6, "with_defects": 13.6}, "with boundaries that limit free paths to 1000 nm, at 300 K": {"pure": 68.7, "with_defects": 21.1}}, "below_which_half_of_the_heat_is_carried_by_relaxation_times_at_300_K": {"frequency_THz": {"pure": 2.5}, "free_path_nm": {"pure": 350}}, "mean_scattering_rates_of_phonons_at_300_K_per_ns": {"0.5 THz": {"by_the_defects": 0.081, "by_their_mass_alone": 0.076, "by_their_bonds_alone": 0.0073, "in_the_pure_crystal": 1.0}, "1 THz": {"by_the_defects": 1.8, "by_their_mass_alone": 1.9, "by_their_bonds_alone": 0.13, "in_the_pure_crystal": 3.3}, "1.5 THz": {"by_the_defects": 22, "by_their_mass_alone": 28, "by_their_bonds_alone": 0.75, "in_the_pure_crystal": 4.8}, "2 THz": {"by_the_defects": 180, "by_their_mass_alone": 200, "by_their_bonds_alone": 2.8, "in_the_pure_crystal": 7.1}, "3 THz": {"by_the_defects": 62, "by_their_mass_alone": 47, "by_their_bonds_alone": 16, "in_the_pure_crystal": 18}, "4 THz": {"by_the_defects": 55, "by_their_mass_alone": 42, "by_their_bonds_alone": 22, "in_the_pure_crystal": 54}}}, "lowest_resonance": {"frequency_THz": 2.1}, "the_guest's_neighbours": [{"to": "4 As", "distance_Å": 2.47, "stretching_constant_eV_per_Å2": 9.4}], "Al's_neighbours_in_the_pure_crystal": [{"to": "4 As", "distance_Å": 2.46, "stretching_constant_eV_per_Å2": 5.8}], "principal_stiffnesses_against_moving_that_atom_alone_eV_per_Å2": {"W": [16.6, 16.6, 16.6], "Al in the pure crystal": [10.1, 10.1, 10.1]}}, "HSE06": {"mean_conductivity_at_300_K_without_free_carriers_W_per_m_K": {"pure": 99.6, "1e17 per cm³": 98.9, "1e18 per cm³": 93.4, "1e19 per cm³": 68.7, "1e20 per cm³": 29.8, "1e21 per cm³": 9.1}, "defects_per_cm3_that_lower_it_by": {"a tenth": 1.8e+18, "half": 3e+19}, "with_1e20_defects_per_cm3": {"fall_at_300_K_percent": 70, "added_thermal_resistivity_at_300_K_m_K_per_kW": 24, "conductivity_at_300_K_with_part_of_the_scattering_W_per_m_K": {"the change of mass alone": 32.3, "the change of the bonds alone": 66.8}, "other_conductivities_W_per_m_K": {"at 200 K": {"pure": 173, "with_defects": 39.1}, "at 400 K": {"pure": 68.3, "with_defects": 24.6}, "at 600 K": {"pure": 40.2, "with_defects": 18.3}, "with boundaries that limit free paths to 20 nm, at 300 K": {"pure": 9.58, "with_defects": 6.94}, "with boundaries that limit free paths to 100 nm, at 300 K": {"pure": 27.6, "with_defects": 13.6}, "with boundaries that limit free paths to 1000 nm, at 300 K": {"pure": 68.2, "with_defects": 21.2}}, "below_which_half_of_the_heat_is_carried_by_relaxation_times_at_300_K": {"frequency_THz": {"pure": 2.5}, "free_path_nm": {"pure": 360}}, "mean_scattering_rates_of_phonons_at_300_K_per_ns": {"0.5 THz": {"by_the_defects": 0.083, "by_their_mass_alone": 0.076, "by_their_bonds_alone": 0.0081, "in_the_pure_crystal": 1.1}, "1 THz": {"by_the_defects": 2.0, "by_their_mass_alone": 2.0, "by_their_bonds_alone": 0.14, "in_the_pure_crystal": 3.3}, "1.5 THz": {"by_the_defects": 26, "by_their_mass_alone": 30, "by_their_bonds_alone": 0.86, "in_the_pure_crystal": 4.5}, "2 THz": {"by_the_defects": 200, "by_their_mass_alone": 200, "by_their_bonds_alone": 3.2, "in_the_pure_crystal": 7.2}, "3 THz": {"by_the_defects": 61, "by_their_mass_alone": 45, "by_their_bonds_alone": 20, "in_the_pure_crystal": 19}, "4 THz": {"by_the_defects": 55, "by_their_mass_alone": 42, "by_their_bonds_alone": 25, "in_the_pure_crystal": 46}}}, "lowest_resonance": {"frequency_THz": 2.0}, "the_guest's_neighbours": [{"to": "4 As", "distance_Å": 2.46, "stretching_constant_eV_per_Å2": 9.6}], "Al's_neighbours_in_the_pure_crystal": [{"to": "4 As", "distance_Å": 2.46, "stretching_constant_eV_per_Å2": 5.9}], "principal_stiffnesses_against_moving_that_atom_alone_eV_per_Å2": {"W": [16.6, 16.6, 16.6], "Al in the pure crystal": [10.2, 10.2, 10.2]}}, "PBEsol": {"mean_conductivity_at_300_K_without_free_carriers_W_per_m_K": {"pure": 70.6, "1e17 per cm³": 70.2, "1e18 per cm³": 66.8, "1e19 per cm³": 51.3, "1e20 per cm³": 24.6, "1e21 per cm³": 8.06}, "defects_per_cm3_that_lower_it_by": {"a tenth": 2.1e+18, "half": 3.9e+19}, "with_1e20_defects_per_cm3": {"fall_at_300_K_percent": 65, "added_thermal_resistivity_at_300_K_m_K_per_kW": 27, "conductivity_at_300_K_with_part_of_the_scattering_W_per_m_K": {"the change of mass alone": 27.5, "the change of the bonds alone": 48.2}, "other_conductivities_W_per_m_K": {"at 200 K": {"pure": 122, "with_defects": 32.8}, "at 400 K": {"pure": 48.3, "with_defects": 19.9}, "at 600 K": {"pure": 28.2, "with_defects": 14.4}, "with boundaries that limit free paths to 20 nm, at 300 K": {"pure": 8.2, "with_defects": 5.91}, "with boundaries that limit free paths to 100 nm, at 300 K": {"pure": 21.5, "with_defects": 11.0}, "with boundaries that limit free paths to 1000 nm, at 300 K": {"pure": 47.8, "with_defects": 17.1}}, "below_which_half_of_the_heat_is_carried_by_relaxation_times_at_300_K": {"frequency_THz": {"pure": 2.1}, "free_path_nm": {"pure": 310}}, "mean_scattering_rates_of_phonons_at_300_K_per_ns": {"0.5 THz": {"by_the_defects": 0.11, "by_their_mass_alone": 0.098, "by_their_bonds_alone": 0.014, "in_the_pure_crystal": 1.4}, "1 THz": {"by_the_defects": 2.8, "by_their_mass_alone": 2.8, "by_their_bonds_alone": 0.28, "in_the_pure_crystal": 3.4}, "1.5 THz": {"by_the_defects": 51, "by_their_mass_alone": 66, "by_their_bonds_alone": 2.0, "in_the_pure_crystal": 5.1}, "2 THz": {"by_the_defects": 130, "by_their_mass_alone": 110, "by_their_bonds_alone": 12, "in_the_pure_crystal": 14}, "3 THz": {"by_the_defects": 59, "by_their_mass_alone": 34, "by_their_bonds_alone": 30, "in_the_pure_crystal": 35}, "4 THz": {"by_the_defects": 55, "by_their_mass_alone": 32, "by_their_bonds_alone": 39, "in_the_pure_crystal": 43}}}, "lowest_resonance": {"frequency_THz": 1.9}, "the_guest's_neighbours": [{"to": "4 As", "distance_Å": 2.45, "stretching_constant_eV_per_Å2": 9.9}], "Al's_neighbours_in_the_pure_crystal": [{"to": "4 As", "distance_Å": 2.46, "stretching_constant_eV_per_Å2": 5.8}], "principal_stiffnesses_against_moving_that_atom_alone_eV_per_Å2": {"W": [16.8, 16.8, 16.8], "Al in the pure crystal": [9.6, 9.6, 9.6]}}}, "agreement": "At 300 K, 1e20 of these defects per cm³ lower the mean conductivity by 70% in r²SCAN, 70% in HSE06 and 65% in PBEsol. So the methods agree closely on the added resistivity, whose largest value is 1.14 times the smallest. Beside that of the Al that it replaces, the guest's mean stiffness is 64% higher in r²SCAN, 63% higher in HSE06 and 75% higher in PBEsol. In every method the change of mass alone scatters more than that of the bonds. The lowest resonance is at 2.1 THz in r²SCAN, 2.0 THz in HSE06 and 1.9 THz in PBEsol.", "structure": {"host": {"cell_in_Å": {"r²SCAN": {"a": 5.677}, "HSE06": {"a": 5.676}, "PBEsol": {"a": 5.682}}, "sites_in_r²SCAN": [["Al", "4a", 0.0, 0.0, 0.0], ["As", "4c", 0.25, 0.25, 0.25]], "starting_structure": "a measured one from the Crystallography Open Database"}, "the_guest's_place_in_r²SCAN_as_fractions_of_the_cell": [0.001, 0.001, 0.999], "nearby_atoms_in_r²SCAN_in_Å_from_the_guest_with_x_along_a_and_y_in_the_plane_of_a_and_b": [["W", 0.0, 0.0, 0.0], ["As", 1.42, 1.42, 1.43], ["As", -1.43, 1.42, -1.42], ["As", 1.42, -1.43, -1.42], ["As", -1.42, -1.42, 1.42], ["Al", 2.86, 2.86, -0.03], ["Al", 0.03, 2.86, -2.86], ["Al", 2.86, 0.03, -2.86], ["Al", -2.86, -2.86, -0.03], ["Al", -2.87, -0.03, -2.86], ["Al", 2.86, -0.03, 2.87], ["Al", 0.03, -2.86, 2.86], ["Al", 2.86, -2.87, 0.03], ["Al", -0.03, -2.87, -2.86], ["Al", -2.87, 2.86, 0.03], ["Al", -2.86, 0.03, 2.86], ["Al", -0.03, 2.86, 2.87]]}, "notes": {"on all the methods": ["These values are for this defect alone, spread at random, with no clusters or precipitates. The higher concentrations may be far more than the crystal can dissolve.", "A charged defect comes with free carriers or with other defects that balance its charge, and their own scattering is left out, as is any heat that carriers conduct. For a shallow dopant, the free carriers can scatter more than the dopant does.", "The charge's pull on the ions is included only within the supercell. In 16 tests in r²SCAN, carrying it on to 11 Å by Coulomb's law typically raised the added resistivity by about 10% (from −4 to +21%), so it's probably a little low here, unless other charges screen that pull. The rates at the lowest frequencies typically rose by half, and at most nearly threefold, while some others fell. In 56 more tests it moved the lowest resonance by over 10% in about a tenth, and at most by a factor of two.", "Scattering by the defect's spin, or by its hopping between equivalent distortions, is left out.", "Spin–orbit coupling is left out.", "In r²SCAN, the added resistivity at 1e20 per cm³ changes by 1.2% without the finest mesh of wavevectors, by relaxation times, and by 1.8% if the second neighbours' own force constants come from the strain alone.", "The pure crystal's own force constants and scattering rates were calculated once beforehand, in 100 core-hours, which the runs below leave out.", "VASP prints its BRMIX warning once in a charged cell's first, rough run, since that starts from neutral atoms' density. That one is harmless."]}, "run_times": ["r²SCAN relaxation in VASP, 2 runs (64 to 216 atoms): 541 to 1,128 s each on 32 vCPUs (AMD EPYC, Intel Xeon).", "r²SCAN relaxation in VASP (64 atoms): 128 s on 16 vCPUs (AMD EPYC).", "r²SCAN force constants in VASP (64 atoms): 1,864 s on 16 vCPUs (AMD EPYC).", "the change in the force constants, and the supercell's stability, 4 runs: 1 to 3 s each on 4 vCPUs (AMD EPYC, Intel Xeon).", "r²SCAN force constants in VASP, 2 runs (216 atoms): 2,286 to 4,011 s each on 32 vCPUs (AMD EPYC).", "the T-matrix, and the Boltzmann equation in phono3py, 3 runs: 266 to 313 s each on 16 vCPUs (AMD EPYC, Intel Xeon).", "the scattering's phase shifts, for any resonances, 3 runs: 73 to 95 s each on 16 vCPUs (AMD EPYC, Intel Xeon).", "HSE06 relaxation in VASP (64 atoms): 553 s on 16 vCPUs (Intel Xeon).", "HSE06 single point, with the orbitals' phases, in VASP (64 atoms): 360 s on 16 vCPUs (Intel Xeon).", "HSE06 force constants in VASP, 2 runs (64 atoms): 1,614 to 1,733 s each on 16 vCPUs (AMD EPYC, Intel Xeon).", "PBEsol relaxation in VASP (64 atoms): 121 s on 16 vCPUs (AMD EPYC).", "PBEsol force constants in VASP (64 atoms): 474 s on 16 vCPUs (AMD EPYC)."]}